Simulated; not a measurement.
{"formula": "Ca4Ni13C4", "space_group": "Cmmm", "property": "Bader charges", "method": {"name": "r²SCAN, with Bader's analysis of the density", "program": "our DFT code", "known_error": "In our tests on over 100 crystals, our DFT code's and VASP's mean charges of an element differed by 0.01 e in the median, and by about 0.3 e at most, in perchlorates, where our DFT code's match a calculation with all the electrons."}, "notes": ["Sites are numbered by element in the order of the structure's list, and are given only where an element's atoms differ by 0.05 e or more.", "A Bader charge is not an oxidation state: in a salt it's usually smaller, and in an alloy it also counts how the atoms share the space.", "Our own script averages the atoms' charges, and gives any maximum of the density on a bond between two like atoms of a non-metal or metalloid to those atoms.", "Electrons between the atoms, as in an electride, count as an atom's unless the density has a maximum there."], "caution": "The crystal's structure or ground state is in some doubt; see the notes after the results.", "structure": {"cell": {"a": 11.686, "b": 11.804, "c": 3.873}, "sites": [["Ca", "4g", 0.1485, 0, 0], ["Ca", "4i", 0, 0.3046, 0], ["Ni", "2c", 0.5, 0, 0.5], ["Ni", "4e", 0.25, 0.25, 0], ["Ni", "4g", 0.3796, 0, 0], ["Ni", "8q", 0.1076, 0.1772, 0.5], ["Ni", "8q", 0.18, 0.3923, 0.5], ["C", "4f", 0.25, 0.25, 0.5], ["C", "4j", 0, 0.0569, 0.5]], "relaxed_in": "r²SCAN", "starting_structure": "a calculated one from the Alexandria database"}, "values": {"mean_charges_e": {"Ca": 1.34, "Ni": -0.11, "C": -0.97}, "charges_of_unlike_sites_e": {"Ca1": 1.38, "Ca2": 1.3, "Ni1": -0.29, "Ni2": 0.08, "Ni3": -0.32, "Ni4": -0.05, "Ni5": -0.13, "C1": -1.12, "C2": -0.82}, "mean_basin_volumes_Å3": {"Ca": 12.1, "Ni": 13.8, "C": 10.0}}, "ground_state": {"method": "r²SCAN", "program": "our DFT code", "energy_above_hull_meV_per_atom": 17, "magnetic_order": "antiferromagnetic", "kind_of_order_is_decided_in_this_method": false}, "notes_on_the_results": {"notes": ["The remaining notes are on the crystal's structure and ground state.", "The magnetic order is undecided, since the lowest states are too close to rank with confidence. DFT often gives a metal weak moments that the real one lacks, so this one's may not be real."]}, "run_times": {"this_property": ["Our DFT code, r²SCAN single point with Bader charges (42 atoms, 162 k-points, spin-polarised): 4.9 min on 16 vCPUs (Intel Xeon)."]}}